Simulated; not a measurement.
{"formula": "V6IrGe", "space_group": "Pm-3", "property": "Bader charges", "method": {"name": "r²SCAN, with Bader's analysis of the density", "program": "our DFT code", "known_error": "In our tests on over 100 crystals, our DFT code's and VASP's mean charges of an element differed by 0.01 e in the median, and by about 0.3 e at most, in perchlorates, where our DFT code's match a calculation with all the electrons."}, "notes": ["A Bader charge is not an oxidation state: in a salt it's usually smaller, and in an alloy it also counts how the atoms share the space.", "Our own script averages the atoms' charges, and gives any maximum of the density on a bond between two like atoms of a non-metal or metalloid to those atoms.", "Electrons between the atoms, as in an electride, count as an atom's unless the density has a maximum there.", "The values leave out spin–orbit coupling."], "values": {"mean_charges_e": {"V": 0.64, "Ir": -2.45, "Ge": -1.39}, "mean_basin_volumes_Å3": {"V": 11.0, "Ir": 22.4, "Ge": 18.5}}, "structure": {"cell": {"a": 4.748}, "sites": [["V", "6f", 0.2472, 0, 0.5], ["Ir", "1a", 0, 0, 0], ["Ge", "1b", 0.5, 0.5, 0.5]], "relaxed_in": "r²SCAN", "starting_structure": "a calculated one, made by putting other elements into a structure from the Materials Project or the Crystallography Open Database and relaxing it with the learned potential PET-OMat"}, "ground_state": {"method": "r²SCAN", "program": "our DFT code", "energy_above_hull_meV_per_atom": 22, "magnetic_order": "none"}, "run_times": {"this_property": ["Our DFT code, r²SCAN single point with Bader charges (8 atoms, 864 k-points): 24 s on 4 vCPUs (AMD EPYC)."]}}